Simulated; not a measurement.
{"series": "The cleavage of fluorite-type crystals on (2 1 1)", "what_changes": "the crystal", "about": "These values are gathered from the members' own records, and the series may have further members that aren't given here. A pair of members is compared in the methods that have both. The methods disagree on it if two put it in opposite orders, each by more than any stated margin, and it's otherwise too close to tell if one is within that margin. Signs are counted likewise. A percentage is null where the mean size is within the margin. Agreement between methods doesn't show that they're right.", "quantities": [{"quantity": "the lowest relaxed work of separation, in J/m²", "methods_and_checks": [{"for": ["CaF2", "SrF2", "BaF2", "CeO2"], "about": "The work of separation is the energy to part the crystal at a cut, per unit area, and so is the sum of the two new faces' energies. The rigid one moves the two sides apart with no atom relaxed, and the traction is its slope with the opening. r²SCAN relaxed a member in VASP 6.6.1 (a patched build), and any other functional is a single point on its structures, strained to its own lattice but for HSE06 and r²SCAN+rVV10. On the cases calculated so far, the main method missed its check against published measurements, most of them taken from abstracts or at second hand: Griffith's toughness was off by 31% (0.18 MPa√m) at the median of 37 measured planes of brittle crystals, and too low in 25, and the order was right in 92% of the pairs whose measurements differ by over 30%. The plane of lowest toughness was one that is seen to cleave most readily in 36 of 47 crystals."}, {"for": ["CoSi2"], "about": "The work of separation is the energy to part the crystal at a cut, per unit area, and so is the sum of the two new faces' energies. The rigid one moves the two sides apart with no atom relaxed, and the traction is its slope with the opening. r²SCAN relaxed a member in VASP 6.6.1 (a patched build), and any other functional is a single point on its structures, strained to its own lattice but for HSE06 and r²SCAN+rVV10. The main method missed its check against published measurements, most of them taken from abstracts or at second hand: Griffith's toughness was off by 64% (1.3 MPa√m) at the median of 12 measured planes of metallic crystals, and too low in 9, as plastic flow adds to the real one, and the order was right in 60% of the pairs whose measurements differ by over 30%. The plane of lowest toughness was one that is seen to cleave most readily in 36 of 47 crystals."}], "members": [{"member": "CaF2", "note": "The clean slab's relaxation reaches its held middle, whose bonds changed by up to 4.1% and whose forces reach 0.2 eV/Å. So a thicker slab may give a lower work. Even in the plane's own cell, the clean faces are a reconstruction that the search found, and which may need heat to form. Relaxed as they were cut, their work without spin is 0.48 J/m², or 33%, higher.", "r2SCAN": 1.455, "PBEsol": 1.241, "r2SCAN+rVV10": 1.72, "HSE06": 1.175}, {"member": "CoSi2", "note": "No wider cell was searched.", "r2SCAN": 4.17, "PBEsol": 4.18, "RPBE": 3.27, "r2SCAN+rVV10": 4.66}, {"member": "SrF2", "note": "Even in the plane's own cell, the clean faces are a reconstruction that the search found, and which may need heat to form. Relaxed as they were cut, their work without spin is 0.41 J/m², or 31%, higher.", "r2SCAN": 1.344, "PBEsol": 1.176, "r2SCAN+rVV10": 1.57, "HSE06": 1.12}, {"member": "BaF2", "note": "Even in the plane's own cell, the clean faces are a reconstruction that the search found, and which may need heat to form. Relaxed as they were cut, their work without spin is 0.29 J/m², or 27%, higher.", "r2SCAN": 1.072, "PBEsol": 0.951, "r2SCAN+rVV10": 1.278, "HSE06": 0.906}, {"member": "CeO2", "note": "The clean slab's relaxation reaches its held middle, whose bonds changed by up to 4.6% and whose forces reach 0.4 eV/Å. So a thicker slab may give a lower work. Even in the plane's own cell, the clean faces are a reconstruction that the search found, and which may need heat to form. Relaxed as they were cut, their work without spin is 0.49 J/m², or 20%, higher.", "r2SCAN": 2.41, "PBEsol": 2.3, "r2SCAN+rVV10": 2.89, "HSE06": 2.22}], "agreement": {"margin": 0.03, "all methods": {"on_each_member's_sign": {"agree": 5, "disagree": 0}, "on_each_pair's_order": {"agree": 10, "disagree": 0}}, "PBEsol against r2SCAN": {"on_each_member's_sign": {"agree": 5, "disagree": 0}, "on_each_pair's_order": {"agree": 10, "disagree": 0}, "mean_difference": -0.121, "mean_absolute_difference_as_percent_of_the_mean_size": 6.0, "mean_absolute_difference_in_changes_between_members_as_percent_of_their_mean_size": 7.0}, "r2SCAN+rVV10 against r2SCAN": {"on_each_member's_sign": {"agree": 5, "disagree": 0}, "on_each_pair's_order": {"agree": 10, "disagree": 0}, "mean_difference": 0.333, "mean_absolute_difference_as_percent_of_the_mean_size": 16.0, "mean_absolute_difference_in_changes_between_members_as_percent_of_their_mean_size": 11.3}, "HSE06 against r2SCAN": {"on_each_member's_sign": {"agree": 4, "disagree": 0}, "on_each_pair's_order": {"agree": 6, "disagree": 0}, "mean_difference": -0.215, "mean_absolute_difference_as_percent_of_the_mean_size": 13.7, "mean_absolute_difference_in_changes_between_members_as_percent_of_their_mean_size": 9.1}}}, {"quantity": "the rigid work of separation, in J/m²", "methods_and_checks": [{"for": ["CaF2", "SrF2", "BaF2", "CeO2"], "about": "The work of separation is the energy to part the crystal at a cut, per unit area, and so is the sum of the two new faces' energies. The rigid one moves the two sides apart with no atom relaxed, and the traction is its slope with the opening. r²SCAN relaxed a member in VASP 6.6.1 (a patched build), and any other functional is a single point on its structures, strained to its own lattice but for HSE06 and r²SCAN+rVV10. On the cases calculated so far, the main method missed its check against published measurements, most of them taken from abstracts or at second hand: Griffith's toughness was off by 31% (0.18 MPa√m) at the median of 37 measured planes of brittle crystals, and too low in 25, and the order was right in 92% of the pairs whose measurements differ by over 30%. The plane of lowest toughness was one that is seen to cleave most readily in 36 of 47 crystals."}, {"for": ["CoSi2"], "about": "The work of separation is the energy to part the crystal at a cut, per unit area, and so is the sum of the two new faces' energies. The rigid one moves the two sides apart with no atom relaxed, and the traction is its slope with the opening. r²SCAN relaxed a member in VASP 6.6.1 (a patched build), and any other functional is a single point on its structures, strained to its own lattice but for HSE06 and r²SCAN+rVV10. The main method missed its check against published measurements, most of them taken from abstracts or at second hand: Griffith's toughness was off by 64% (1.3 MPa√m) at the median of 12 measured planes of metallic crystals, and too low in 9, as plastic flow adds to the real one, and the order was right in 60% of the pairs whose measurements differ by over 30%. The plane of lowest toughness was one that is seen to cleave most readily in 36 of 47 crystals."}], "members": [{"member": "CaF2", "note": "The clean slab's relaxation reaches its held middle, whose bonds changed by up to 4.1% and whose forces reach 0.2 eV/Å. So a thicker slab may give a lower work. Even in the plane's own cell, the clean faces are a reconstruction that the search found, and which may need heat to form. Relaxed as they were cut, their work without spin is 0.48 J/m², or 33%, higher.", "r2SCAN": 2.82, "PBEsol": 2.61, "r2SCAN+rVV10": 3.06}, {"member": "CoSi2", "note": "No wider cell was searched.", "r2SCAN": 4.44, "PBEsol": 4.54, "RPBE": 3.54, "r2SCAN+rVV10": 4.94}, {"member": "SrF2", "note": "Even in the plane's own cell, the clean faces are a reconstruction that the search found, and which may need heat to form. Relaxed as they were cut, their work without spin is 0.41 J/m², or 31%, higher.", "r2SCAN": 2.42, "PBEsol": 2.26, "r2SCAN+rVV10": 2.63}, {"member": "BaF2", "note": "Even in the plane's own cell, the clean faces are a reconstruction that the search found, and which may need heat to form. Relaxed as they were cut, their work without spin is 0.29 J/m², or 27%, higher.", "r2SCAN": 1.935, "PBEsol": 1.825, "r2SCAN+rVV10": 2.13}, {"member": "CeO2", "note": "The clean slab's relaxation reaches its held middle, whose bonds changed by up to 4.6% and whose forces reach 0.4 eV/Å. So a thicker slab may give a lower work. Even in the plane's own cell, the clean faces are a reconstruction that the search found, and which may need heat to form. Relaxed as they were cut, their work without spin is 0.49 J/m², or 20%, higher.", "r2SCAN": 4.66, "PBEsol": 4.43, "r2SCAN+rVV10": 5.11}], "agreement": {"margin": 0.03, "all methods": {"on_each_member's_sign": {"agree": 5, "disagree": 0}, "on_each_pair's_order": {"agree": 9, "disagree": 1}}, "PBEsol against r2SCAN": {"on_each_member's_sign": {"agree": 5, "disagree": 0}, "on_each_pair's_order": {"agree": 9, "disagree": 1}, "mean_difference": -0.122, "mean_absolute_difference_as_percent_of_the_mean_size": 5.0, "mean_absolute_difference_in_changes_between_members_as_percent_of_their_mean_size": 10.2}, "r2SCAN+rVV10 against r2SCAN": {"on_each_member's_sign": {"agree": 5, "disagree": 0}, "on_each_pair's_order": {"agree": 10, "disagree": 0}, "mean_difference": 0.319, "mean_absolute_difference_as_percent_of_the_mean_size": 9.8, "mean_absolute_difference_in_changes_between_members_as_percent_of_their_mean_size": 11.4}}}, {"quantity": "the peak of the rigid traction, in GPa", "methods_and_checks": [{"for": ["CaF2", "SrF2", "BaF2", "CeO2"], "about": "The work of separation is the energy to part the crystal at a cut, per unit area, and so is the sum of the two new faces' energies. The rigid one moves the two sides apart with no atom relaxed, and the traction is its slope with the opening. r²SCAN relaxed a member in VASP 6.6.1 (a patched build), and any other functional is a single point on its structures, strained to its own lattice but for HSE06 and r²SCAN+rVV10. On the cases calculated so far, the main method missed its check against published measurements, most of them taken from abstracts or at second hand: Griffith's toughness was off by 31% (0.18 MPa√m) at the median of 37 measured planes of brittle crystals, and too low in 25, and the order was right in 92% of the pairs whose measurements differ by over 30%. The plane of lowest toughness was one that is seen to cleave most readily in 36 of 47 crystals."}, {"for": ["CoSi2"], "about": "The work of separation is the energy to part the crystal at a cut, per unit area, and so is the sum of the two new faces' energies. The rigid one moves the two sides apart with no atom relaxed, and the traction is its slope with the opening. r²SCAN relaxed a member in VASP 6.6.1 (a patched build), and any other functional is a single point on its structures, strained to its own lattice but for HSE06 and r²SCAN+rVV10. The main method missed its check against published measurements, most of them taken from abstracts or at second hand: Griffith's toughness was off by 64% (1.3 MPa√m) at the median of 12 measured planes of metallic crystals, and too low in 9, as plastic flow adds to the real one, and the order was right in 60% of the pairs whose measurements differ by over 30%. The plane of lowest toughness was one that is seen to cleave most readily in 36 of 47 crystals."}], "members": [{"member": "CaF2", "note": "The clean slab's relaxation reaches its held middle, whose bonds changed by up to 4.1% and whose forces reach 0.2 eV/Å. So a thicker slab may give a lower work. Even in the plane's own cell, the clean faces are a reconstruction that the search found, and which may need heat to form. Relaxed as they were cut, their work without spin is 0.48 J/m², or 33%, higher.", "r2SCAN": 14.6, "PBEsol": 13.5, "r2SCAN+rVV10": 15.5}, {"member": "CoSi2", "note": "No wider cell was searched.", "r2SCAN": 32.1, "PBEsol": 31.1, "RPBE": 26.7, "r2SCAN+rVV10": 33.1}, {"member": "SrF2", "note": "Even in the plane's own cell, the clean faces are a reconstruction that the search found, and which may need heat to form. Relaxed as they were cut, their work without spin is 0.41 J/m², or 31%, higher.", "r2SCAN": 12.0, "PBEsol": 11.2, "r2SCAN+rVV10": 12.9}, {"member": "BaF2", "note": "Even in the plane's own cell, the clean faces are a reconstruction that the search found, and which may need heat to form. Relaxed as they were cut, their work without spin is 0.29 J/m², or 27%, higher.", "r2SCAN": 9.26, "PBEsol": 8.84, "r2SCAN+rVV10": 10.0}, {"member": "CeO2", "note": "The clean slab's relaxation reaches its held middle, whose bonds changed by up to 4.6% and whose forces reach 0.4 eV/Å. So a thicker slab may give a lower work. Even in the plane's own cell, the clean faces are a reconstruction that the search found, and which may need heat to form. Relaxed as they were cut, their work without spin is 0.49 J/m², or 20%, higher.", "r2SCAN": 26.0, "PBEsol": 25.6, "r2SCAN+rVV10": 27.5}], "agreement": {"margin": 0.3, "all methods": {"on_each_member's_sign": {"agree": 5, "disagree": 0}, "on_each_pair's_order": {"agree": 10, "disagree": 0}}, "PBEsol against r2SCAN": {"on_each_member's_sign": {"agree": 5, "disagree": 0}, "on_each_pair's_order": {"agree": 10, "disagree": 0}, "mean_difference": -0.744, "mean_absolute_difference_as_percent_of_the_mean_size": 4.0, "mean_absolute_difference_in_changes_between_members_as_percent_of_their_mean_size": 3.3}, "r2SCAN+rVV10 against r2SCAN": {"on_each_member's_sign": {"agree": 5, "disagree": 0}, "on_each_pair's_order": {"agree": 10, "disagree": 0}, "mean_difference": 1.01, "mean_absolute_difference_as_percent_of_the_mean_size": 5.4, "mean_absolute_difference_in_changes_between_members_as_percent_of_their_mean_size": 2.7}}}, {"quantity": "Griffith's toughness at its least, in MPa√m", "methods_and_checks": [{"for": ["CaF2", "SrF2", "BaF2", "CeO2"], "about": "The work of separation is the energy to part the crystal at a cut, per unit area, and so is the sum of the two new faces' energies. The rigid one moves the two sides apart with no atom relaxed, and the traction is its slope with the opening. r²SCAN relaxed a member in VASP 6.6.1 (a patched build), and any other functional is a single point on its structures, strained to its own lattice but for HSE06 and r²SCAN+rVV10. On the cases calculated so far, the main method missed its check against published measurements, most of them taken from abstracts or at second hand: Griffith's toughness was off by 31% (0.18 MPa√m) at the median of 37 measured planes of brittle crystals, and too low in 25, and the order was right in 92% of the pairs whose measurements differ by over 30%. The plane of lowest toughness was one that is seen to cleave most readily in 36 of 47 crystals."}, {"for": ["CoSi2"], "about": "The work of separation is the energy to part the crystal at a cut, per unit area, and so is the sum of the two new faces' energies. The rigid one moves the two sides apart with no atom relaxed, and the traction is its slope with the opening. r²SCAN relaxed a member in VASP 6.6.1 (a patched build), and any other functional is a single point on its structures, strained to its own lattice but for HSE06 and r²SCAN+rVV10. The main method missed its check against published measurements, most of them taken from abstracts or at second hand: Griffith's toughness was off by 64% (1.3 MPa√m) at the median of 12 measured planes of metallic crystals, and too low in 9, as plastic flow adds to the real one, and the order was right in 60% of the pairs whose measurements differ by over 30%. The plane of lowest toughness was one that is seen to cleave most readily in 36 of 47 crystals."}], "members": [{"member": "CaF2", "note": "The clean slab's relaxation reaches its held middle, whose bonds changed by up to 4.1% and whose forces reach 0.2 eV/Å. So a thicker slab may give a lower work. Even in the plane's own cell, the clean faces are a reconstruction that the search found, and which may need heat to form. Relaxed as they were cut, their work without spin is 0.48 J/m², or 33%, higher.", "r2SCAN": 0.418}, {"member": "CoSi2", "note": "No wider cell was searched.", "r2SCAN": 0.98}, {"member": "SrF2", "note": "Even in the plane's own cell, the clean faces are a reconstruction that the search found, and which may need heat to form. Relaxed as they were cut, their work without spin is 0.41 J/m², or 31%, higher.", "r2SCAN": 0.366}, {"member": "BaF2", "note": "Even in the plane's own cell, the clean faces are a reconstruction that the search found, and which may need heat to form. Relaxed as they were cut, their work without spin is 0.29 J/m², or 27%, higher.", "r2SCAN": 0.283}, {"member": "CeO2", "note": "The clean slab's relaxation reaches its held middle, whose bonds changed by up to 4.6% and whose forces reach 0.4 eV/Å. So a thicker slab may give a lower work. Even in the plane's own cell, the clean faces are a reconstruction that the search found, and which may need heat to form. Relaxed as they were cut, their work without spin is 0.49 J/m², or 20%, higher.", "r2SCAN": 0.72}]}]}